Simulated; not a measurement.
{"material": "amorphous SiO₂/largely crystalline HfO₂ with an oxide layer of 50% P and 50% V, at 10.9×10¹⁴ cations/cm²", "family": "thinner and thicker dipole layers between amorphous silica and largely crystalline hafnia", "design": {"dopant": "P", "codopant": "V", "share": 50, "cations": 12}, "added_cations_1e14_per_cm2": {"P": 5.44, "V": 5.44}, "method": "Learned potentials made this structure. NEP89 quenched the two films, and PET-MAD relaxed them, and then, with every mass set to 25 u, melted the middle of the stack at 5000 K, held it at 3200 K for 4.5 ps, cooled it to 1400 K in 9 ps and then to 100 K, and relaxed it. r²SCAN at 500 eV (PAW, Γ point, dipole correction) then relaxed it for up to 12 steps, towards 0.12 eV/Å. Atoms tagged 0 stayed where the potentials put them, and those tagged 2 moved as one body. The undoped stacks' and crystalline oxides' values were calculated beforehand in the DFT code, with the same PAW files. A threshold shift is the vacuum step of a blank, which is the same stack with a layer of HfO₂, less this stack's. In trials with P alone, at eight cations a cell, no chain of bonds joined the silica to the hafnia in 3 of 16 cells. The shift of such a cell is that of two separate faces with the oxide between them, and not of a bonded gate stack. The blank's layer has as many cations as this one. What HSE06 adds to the blank is taken from a blank with eight. No cell was tested for whether bonds still join the silica to the hafnia.", "check_against_measurements": "At this dose the method failed its check. With La, Al and Y, mean shifts from the blank were 0.37 V off, where predicting no shift gives 0.29, though the three came out in the measured order. From the stack with no layer, which wasn't the check's zero, they were 0.20 V off. The measured values were interpolated or scaled from other doses, and the other elements and quantities are unchecked at this one. No measured shift was compared for P. No measured shift was compared for V.", "limits": "There is no silicon channel, gate metal or fixed charge, and the layer was put at the interface by hand. The potentials have no explicit long-range electrostatics. PET-MAD's energies favour large dipoles more than r²SCAN's do, so it probably exaggerates differences between layers. The slab's free faces can set its gap. The melt's height is fixed by an assumed volume for each oxide, which the added thickness mostly repeats.", "note": "This is one small glass. Its step scatters from glass to glass by 0.6 to 1.2 V, depending on the layer, so only the mean of many is a prediction. A state's shares are as the DFT code divides it among the atoms, and another division would give other shares.", "zero_of_the_shifts": "The blank only adds HfO₂ to HfO₂, which should shift nothing, yet its vacuum step lies 0.41 ± 0.05 V from that of the stack with no layer, for an unknown cause. So the zero of these shifts is unsure by about that much, and those from the blank were mostly more negative than the measured ones.", "r2SCAN": {"vacuum_step_hafnia_less_silica_eV": -0.882, "slab_gap_eV": 1.893, "highest_filled_state_shares": {"O": 0.96, "Si": 0.0, "Hf": 0.04, "V": 0.0, "P": 0.0}, "lowest_empty_state_shares": {"O": 0.28, "Si": 0.0, "Hf": 0.01, "V": 0.69, "P": 0.01}, "threshold_shift_V": -0.668, "largest_force_left_eV_per_angstrom": 0.086, "dopants": {"P": {"effective_coordination_number": 3.94, "oxygen_bond_angstrom": 1.534, "share_of_its_oxygens_on_Si": 0.09, "share_of_its_oxygens_on_Hf": 0.48}, "V": {"effective_coordination_number": 3.55, "oxygen_bond_angstrom": 1.706, "share_of_its_oxygens_on_Si": 0.09, "share_of_its_oxygens_on_Hf": 0.26}}, "Si_O_Si_bridges": 46, "oxygens_on_one_Si": 4, "O_O_bonds": 0}, "structure_from_the_learned_potentials": {"cell_angstrom": [10.5, 10.5, 32.0], "elements": "O Si O Si O O O Si O O Si Si O O Si Si O Si O Si O O O O O O Si O O Si Si O Si O O O O O O O O O Si O Si Si Si Si O O O O O O O O Si Si O O O O Si Si O O Si O O O O Si O O Hf O Hf O O O O O O O Hf Hf O Hf O O O O O O O O O O O Hf O Hf O O O Hf Hf O Hf O Hf O O O O Hf O O O O O Hf Hf Hf O Hf O Hf O O O O O Hf Hf O Hf Hf Hf O Hf O Hf O O O V O O V O O O O O P P O O O V O O O O P O O P O O P P V O O O O O V O V O O O O", "tags": "100110101110011100010110001110011100100000011001011110001000101100111110121121111111111222122111222222212111222122212121222111112221211222211122111111111111111111111111111111111111111111", "positions_angstrom": [[6.006, 1.113, 12.125], [8.084, 5.656, 6.563], [2.458, 1.23, 7.76], [1.38, 2.329, 11.091], [4.056, 6.073, 9.882], [4.621, 7.228, 5.468], [2.155, 3.101, 9.859], [8.967, 0.831, 7.148], [3.953, 7.342, 12.163], [5.714, 8.13, 10.383], [3.682, 3.564, 12.411], [7.81, 8.662, 6.765], [7.625, 8.585, 8.398], [8.288, 6.706, 10.45], [3.141, 6.321, 11.207], [6.601, 9.164, 9.523], [8.011, 5.58, 8.192], [2.859, 3.557, 5.73], [8.404, 7.239, 6.236], [8.077, 6.54, 12.043], [5.014, 1.647, 7.206], [8.552, 8.013, 12.552], [0.014, 2.967, 11.751], [6.356, 9.006, 6.133], [0.539, 3.223, 7.928], [4.599, 8.04, 7.932], [6.267, 2.45, 11.248], [9.343, 4.359, 10.017], [6.481, 6.521, 12.362], [5.016, 5.669, 5.882], [3.93, 6.607, 8.358], [7.515, 9.84, 10.698], [1.237, 7.38, 9.193], [2.945, 4.957, 12.053], [9.648, 1.973, 6.199], [4.716, 5.544, 7.46], [1.074, 0.881, 10.425], [10.43, 6.488, 8.916], [6.643, 5.344, 5.798], [5.637, 10.237, 8.722], [2.336, 6.854, 8.116], [2.965, 3.714, 7.342], [6.07, 1.26, 8.353], [7.768, 2.957, 11.606], [5.488, 7.751, 11.947], [10.417, 3.417, 6.409], [4.815, 8.59, 6.402], [8.694, 9.408, 11.736], [9.85, 0.458, 8.442], [9.985, 9.469, 10.83], [8.817, 0.077, 12.867], [2.57, 2.374, 12.205], [1.758, 6.995, 10.698], [3.967, 4.629, 5.136], [7.546, 1.38, 7.706], [0.984, 8.976, 9.007], [5.803, 0.068, 13.324], [3.644, 0.997, 6.617], [3.87, 9.921, 6.187], [9.304, 4.615, 6.178], [5.066, 3.487, 11.567], [1.226, 3.705, 5.427], [9.055, 5.8, 9.369], [9.141, 3.828, 11.523], [8.76, 9.914, 6.36], [3.258, 1.998, 5.371], [0.214, 10.251, 9.628], [5.786, 9.043, 12.867], [6.089, 2.171, 9.672], [8.866, 5.169, 12.476], [6.962, 0.217, 14.477], [2.073, 2.758, 8.294], [8.729, 8.353, 18.822], [3.175, 9.11, 25.043], [10.451, 9.873, 22.907], [3.8, 1.048, 20.982], [1.423, 7.996, 25.328], [1.956, 10.34, 22.414], [1.843, 2.945, 23.178], [1.378, 7.266, 15.734], [5.711, 2.672, 20.853], [10.111, 9.387, 21.132], [3.41, 6.395, 21.951], [9.642, 6.725, 20.719], [2.92, 8.356, 22.333], [1.815, 5.849, 20.39], [4.877, 8.522, 23.143], [10.174, 0.082, 26.431], [8.422, 4.18, 26.857], [4.921, 4.18, 26.864], [3.375, 5.684, 19.043], [8.425, 1.374, 26.806], [1.425, 9.434, 26.855], [6.82, 8.048, 21.079], [0.403, 4.286, 19.892], [4.9, 3.951, 23.23], [10.173, 9.11, 25.042], [8.422, 9.432, 26.857], [4.923, 6.623, 26.807], [3.175, 5.33, 26.433], [10.17, 1.333, 24.846], [3.175, 0.079, 26.434], [1.42, 6.624, 26.8], [8.631, 8.108, 23.243], [1.419, 1.376, 26.804], [9.811, 6.402, 22.693], [3.002, 4.686, 22.969], [10.463, 1.398, 22.114], [6.673, 0.08, 26.433], [3.176, 3.86, 25.042], [8.422, 2.744, 25.331], [1.938, 7.946, 20.66], [6.669, 3.861, 25.044], [3.175, 1.333, 24.851], [4.924, 9.431, 26.86], [1.97, 1.736, 21.628], [6.668, 6.584, 24.851], [3.064, 3.956, 21.034], [6.671, 9.112, 25.041], [6.065, 0.306, 21.686], [10.173, 6.582, 24.847], [8.422, 7.995, 25.331], [6.672, 5.329, 26.435], [2.538, 6.494, 17.188], [1.178, 1.928, 19.756], [0.044, 8.329, 19.542], [1.062, 5.435, 22.362], [4.743, 4.392, 19.706], [1.426, 4.182, 26.857], [3.174, 6.583, 24.85], [4.927, 1.374, 26.809], [8.265, 1.73, 20.472], [8.424, 6.621, 26.801], [6.701, 4.183, 22.416], [7.709, 6.978, 19.701], [10.174, 3.858, 25.042], [4.923, 7.993, 25.332], [1.425, 2.744, 25.33], [10.174, 5.33, 26.43], [4.488, 6.421, 16.556], [6.782, 9.096, 22.64], [0.408, 2.875, 15.713], [4.922, 2.743, 25.334], [6.672, 1.335, 24.849], [2.95, 8.501, 17.428], [8.565, 5.742, 18.167], [4.08, 1.925, 14.956], [2.605, 1.768, 15.41], [0.978, 9.754, 18.442], [8.746, 5.719, 16.54], [5.523, 0.704, 19.244], [1.137, 8.072, 23.254], [2.989, 0.414, 17.642], [3.984, 2.727, 18.649], [8.22, 5.336, 22.82], [2.014, 9.697, 17.335], [5.797, 6.037, 17.23], [4.213, 3.359, 13.948], [8.321, 3.951, 16.049], [9.318, 7.132, 15.774], [8.995, 2.45, 16.442], [9.784, 2.673, 18.21], [6.127, 7.005, 18.382], [5.114, 1.766, 16.451], [8.054, 2.761, 23.024], [1.082, 4.013, 16.412], [0.442, 8.435, 13.68], [6.327, 5.165, 20.696], [8.534, 0.246, 14.398], [9.016, 1.648, 14.714], [1.084, 6.722, 18.636], [0.526, 3.079, 18.99], [5.295, 1.189, 20.75], [8.736, 1.539, 21.974], [4.412, 0.45, 14.054], [0.054, 5.117, 16.67], [1.308, 9.836, 15.993], [2.362, 4.7, 15.973], [9.139, 9.683, 15.252], [0.195, 8.387, 15.227], [5.666, 4.633, 17.887], [4.433, 1.33, 17.962], [1.574, 3.476, 17.86], [8.374, 0.042, 22.819], [7.85, 1.508, 16.992], [6.915, 6.062, 16.172]]}, "structure_after_r2SCAN": {"cell_angstrom": [10.5, 10.5, 32.0], "elements": "O Si O Si O O O Si O O Si Si O O Si Si O Si O Si O O O O O O Si O O Si Si O Si O O O O O O O O O Si O Si Si Si Si O O O O O O O O Si Si O O O O Si Si O O Si O O O O Si O O Hf O Hf O O O O O O O Hf Hf O Hf O O O O O O O O O O O Hf O Hf O O O Hf Hf O Hf O Hf O O O O Hf O O O O O Hf Hf Hf O Hf O Hf O O O O O Hf Hf O Hf Hf Hf O Hf O Hf O O O V O O V O O O O O P P O O O V O O O O P O O P O O P P V O O O O O V O V O O O O", "tags": "100110101110011100010110001110011100100000011001011110001000101100111110121121111111111222122111222222212111222122212121222111112221211222211122111111111111111111111111111111111111111111", "positions_angstrom": [[5.878, 1.113, 12.089], [8.084, 5.656, 6.563], [2.458, 1.23, 7.76], [1.352, 2.352, 11.073], [4.054, 6.078, 9.884], [4.621, 7.228, 5.468], [2.138, 3.132, 9.853], [8.967, 0.831, 7.148], [3.941, 7.364, 12.157], [5.724, 8.162, 10.405], [3.636, 3.577, 12.445], [7.81, 8.662, 6.765], [7.625, 8.585, 8.398], [8.28, 6.727, 10.444], [3.139, 6.33, 11.21], [6.615, 9.184, 9.535], [8.011, 5.58, 8.192], [2.859, 3.557, 5.73], [8.404, 7.239, 6.236], [8.056, 6.576, 12.035], [5.014, 1.647, 7.206], [8.519, 8.056, 12.534], [-0.024, 2.973, 11.73], [6.356, 9.006, 6.133], [0.539, 3.223, 7.928], [4.599, 8.04, 7.932], [6.208, 2.455, 11.25], [9.305, 4.362, 10.014], [6.466, 6.565, 12.379], [5.016, 5.669, 5.882], [3.93, 6.607, 8.358], [7.52, 9.892, 10.7], [1.238, 7.379, 9.193], [2.92, 4.978, 12.07], [9.648, 1.973, 6.199], [4.716, 5.544, 7.46], [1.088, 0.908, 10.384], [10.43, 6.488, 8.916], [6.643, 5.344, 5.798], [5.637, 10.237, 8.722], [2.336, 6.854, 8.116], [2.965, 3.714, 7.342], [6.07, 1.26, 8.353], [7.721, 2.946, 11.603], [5.474, 7.797, 11.972], [10.417, 3.417, 6.409], [4.815, 8.59, 6.402], [8.672, 9.488, 11.787], [9.85, 0.458, 8.442], [9.985, 9.564, 10.899], [8.714, 0.134, 12.965], [2.535, 2.388, 12.186], [1.756, 7.004, 10.698], [3.967, 4.629, 5.136], [7.546, 1.38, 7.706], [0.984, 8.976, 9.007], [5.644, 0.133, 13.337], [3.644, 0.997, 6.617], [3.87, 9.921, 6.187], [9.304, 4.615, 6.178], [5.033, 3.509, 11.621], [1.226, 3.705, 5.427], [9.048, 5.811, 9.373], [9.09, 3.831, 11.518], [8.76, 9.914, 6.36], [3.258, 1.998, 5.371], [0.213, 10.258, 9.635], [5.728, 9.098, 12.896], [6.049, 2.188, 9.666], [8.824, 5.183, 12.458], [6.776, 0.406, 14.48], [2.073, 2.758, 8.294], [8.165, 8.631, 19.201], [2.481, 9.406, 25.454], [9.703, 10.148, 23.302], [3.052, 1.2, 21.288], [0.729, 8.292, 25.739], [1.248, 10.607, 22.901], [1.159, 3.217, 23.592], [0.903, 7.367, 16.152], [4.963, 2.808, 21.145], [9.511, 9.672, 21.498], [2.713, 6.658, 22.39], [9.104, 6.996, 21.09], [2.238, 8.62, 22.758], [1.166, 6.092, 20.789], [4.21, 8.776, 23.534], [9.48, 0.379, 26.842], [7.728, 4.477, 27.268], [4.227, 4.476, 27.275], [2.788, 5.906, 19.498], [7.731, 1.671, 27.217], [0.731, 9.731, 27.266], [6.262, 8.239, 21.464], [-0.275, 4.515, 20.291], [4.226, 4.182, 23.646], [9.478, 9.407, 25.452], [7.728, 9.729, 27.268], [4.229, 6.919, 27.218], [2.48, 5.626, 26.844], [9.476, 1.629, 25.257], [2.481, 0.376, 26.844], [0.726, 6.921, 27.211], [8.003, 8.458, 23.639], [0.725, 1.672, 27.214], [9.229, 6.745, 23.097], [2.341, 4.926, 23.372], [9.771, 1.686, 22.538], [5.979, 0.377, 26.844], [2.482, 4.157, 25.453], [7.727, 3.041, 25.742], [1.31, 8.221, 21.064], [5.975, 4.158, 25.454], [2.481, 1.63, 25.262], [4.23, 9.728, 27.271], [1.288, 1.969, 22.078], [5.974, 6.88, 25.262], [2.412, 4.185, 21.439], [5.977, 9.408, 25.452], [5.331, 0.435, 21.929], [9.479, 6.879, 25.258], [7.728, 8.292, 25.742], [5.978, 5.626, 26.846], [2.065, 6.72, 17.647], [0.489, 2.136, 20.208], [-0.505, 8.635, 19.905], [0.399, 5.683, 22.764], [4.142, 4.556, 20.138], [0.732, 4.479, 27.268], [2.48, 6.88, 25.26], [4.232, 1.67, 27.22], [7.596, 2.108, 20.871], [7.73, 6.918, 27.212], [6.077, 4.571, 22.959], [7.212, 7.232, 20.062], [9.48, 4.155, 25.453], [4.229, 8.29, 25.743], [0.731, 3.041, 25.74], [9.48, 5.627, 26.841], [3.998, 6.634, 16.974], [6.109, 9.334, 22.985], [0.129, 2.935, 16.196], [4.228, 3.04, 25.744], [5.978, 1.632, 25.26], [2.422, 8.766, 17.823], [8.102, 5.988, 18.478], [3.746, 1.911, 14.981], [2.212, 1.735, 15.129], [0.371, 9.99, 18.678], [8.25, 5.822, 16.853], [4.768, 0.852, 19.513], [0.42, 8.322, 23.647], [2.294, 0.728, 17.81], [3.422, 2.959, 18.851], [7.607, 5.71, 23.285], [1.439, 9.91, 17.604], [5.302, 6.204, 17.629], [4.059, 3.357, 14.013], [7.898, 4.022, 16.322], [8.829, 7.175, 15.987], [8.679, 2.555, 16.676], [9.223, 2.876, 18.536], [5.683, 7.221, 18.714], [4.52, 1.838, 16.643], [7.378, 3.092, 23.444], [0.662, 4.163, 16.886], [0.163, 8.4, 13.954], [5.663, 5.352, 21.168], [8.342, 0.369, 14.481], [8.859, 1.736, 14.878], [0.523, 6.986, 19.018], [-0.103, 3.296, 19.411], [4.542, 1.342, 21.029], [8.05, 1.873, 22.368], [4.246, 0.484, 14.064], [-0.419, 5.228, 17.001], [0.796, 9.929, 16.228], [1.957, 4.843, 16.502], [8.789, 9.738, 15.355], [-0.236, 8.429, 15.47], [5.13, 4.847, 18.359], [3.798, 1.543, 18.178], [1.04, 3.701, 18.383], [7.636, 0.352, 23.136], [7.585, 1.501, 17.104], [6.399, 6.115, 16.548]]}, "run_times": ["melt and quench of 2 cells with the learned potential PET-MAD, 64 runs (186 atoms): 2,482 to 6,458 s each on 4 vCPUs (AMD EPYC, Intel Xeon).", "r²SCAN relaxation, 127 runs (186 atoms): 178 to 1,046 s each on 16 vCPUs (AMD EPYC, Intel Xeon).", "HSE06 single point, 4 runs (186 atoms): 775 to 1,343 s each on 16 vCPUs (AMD EPYC, Intel Xeon)."]}